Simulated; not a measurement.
{"formula": "GaAl2P3", "space_group": "Cc", "property": "doping limits", "method": {"name": "r²SCAN supercells of the charged native defects, at one k-point, corrected for their size, and set against HSE06's band edges", "program": "VASP 6.6.1, with our DFT code for the band edges and the permittivity, and pydefect 0.10.1 for the correction", "known_error": "Where two crystals' limits differed by 0.75 eV or more, the one with the lower value had reached the higher measured carrier density in 26 of 26 p-type pairs, mostly against three oxides, and 36 of 47 n-type ones, and in wide gaps the limits can be too hopeful by 0.7 eV or more."}, "notes": ["The limits are from vacancies of Ga, Al and P; interstitial Ga, Al and P; the antisites P on Ga, P on Al, Ga on P, Ga on Al and Al on P. Net charges are in brackets, with any spin. With its electrons paired, each is taken at its usual charges, or, if it has none, at growing charges of both signs, up to one that is too great for it, and beyond 4 only as far as its ions' full charges lead. Unpaired electrons are tried where one of those states has a level for them. A listed state needn't be the defect's stable one anywhere in the gap, and at a high charge may include carriers that the host traps beside it. The supercell has 48 atoms, and its images lie 10.2 Å apart. There, at one mean-value k-point, away from Γ, VASP relaxed 65 defect structures with PBEsol, and then, with r²SCAN, each defect's best at each charge that it held. A relaxation stops, often at its first step in the second functional, once it is predicted to gain under 4 meV more in the first or 8 meV in the second, and that gain is counted. One that runs out of steps may have up to 50 meV left. The size correction (after Kumagai and Oba) uses a static permittivity of 10.1.", "A limit is the Fermi level at which the first of these native defects costs nothing, and says nothing of whether a dopant dissolves or is shallow.", "The remaining notes are on the crystal's structure and ground state.", "The gap in r²SCAN is typically 20 to 30% too narrow, by our tests."], "values": {"host_band_gap_eV": 2.29, "p_type_limit_above_valence_band_eV": -0.22, "n_type_limit_below_conduction_band_eV": -0.6, "growth_for_these_limits": "the best for each doping"}, "structure": {"cell": {"a": 6.702, "b": 11.606, "c": 6.701, "beta": 109.48}, "sites": [["Ga", "4a", 0, 0.083, 0], ["Al", "4a", 0.0002, 0.2499, 0.5001], ["Al", "4a", 0.4996, 0.0834, 0.5], ["P", "4a", 0.3749, 0.4168, 0.1252], ["P", "4a", 0.3752, 0.2503, 0.6251], ["P", "4a", 0.3749, 0.0834, 0.125]], "relaxed_in": "r²SCAN", "starting_structure": "a calculated one from the Alexandria database"}, "ground_state": {"method": "r²SCAN", "program": "our DFT code", "energy_above_hull_meV_per_atom": 3, "magnetic_order": "none"}, "notes_on_the_results": {"notes": ["Aligned by the mean electrostatic potential, HSE06's valence-band top lies 0.30 eV below r²SCAN's, and its conduction-band bottom 0.07 eV above r²SCAN's, whose gap is 1.93 eV with the supercell's settings. The chemical potentials are bounded by the crystal's competing phases, calculated in our DFT code with r²SCAN at 0 K. Any lower form of its own formula is ignored. These energies put the crystal 3 meV per atom above its competing phases of other formulas, which is within the functional's error, so it is taken as level with them, which narrows the chemical potentials' range or fixes them.", "p-type limit: −0.22 eV, counted from the valence-band top into the gap, and so inside the band. Only with the Fermi level there would interstitial Al (3+) and P on Al (2+) cost nothing. By HSE06's edges that is too near the edge to tell whether p-type doping is hindered. This is with chemical potentials, counted from the elements at 0 K, of −0.51 eV for Ga, −0.95 eV for Al and −0.54 eV for P, in equilibrium with solid AlP from the Materials Project and solid GaP from the Materials Project.", "In that growth, with the Fermi level at the valence-band top, the formation energies, in the order in which the donors would pin it, are 0.67 eV for interstitial Al (3+), 0.44 eV for P on Al (2+), 0.51 eV for P on Ga (2+), 1.22 eV for interstitial Ga (3+), 1.62 eV for the P vacancy (3+), 1.79 eV for interstitial Al (2+, spin 1/2), 1.82 eV for interstitial Ga (2+, spin 1/2), 2.04 eV for the P vacancy (2+, spin 1/2), 3.14 eV for interstitial P (3+), 3.15 eV for interstitial P (2+, spin 1/2), 1.69 eV for P on Ga (+, spin 1/2), 1.71 eV for P on Al (+, spin 1/2), 2.37 eV for the P vacancy (+), 2.83 eV for interstitial Ga (+) and 2.99 eV for interstitial P (+). Where a defect costs more at a greater charge, by these energies it never takes that charge with the Fermi level in the gap. Interstitial Al (3+) has 4 P at 2.35 Å.", "n-type limit: −0.60 eV, counted from the conduction-band bottom into the gap, and so inside the band. Only with the Fermi level there would the Ga vacancy (3−), Ga on P (2−) and the Al vacancy (3−) cost nothing. This is with chemical potentials, counted from the elements at 0 K, of −0.19 eV for Ga, −0.62 eV for Al and −0.87 eV for P, in equilibrium with solid AlP from the Materials Project and solid GaP from the Materials Project.", "In that growth, with the Fermi level at the conduction-band bottom, the formation energies, in the order in which the acceptors would pin it, are 1.80 eV for the Ga vacancy (3−), 1.20 eV for Ga on P (2−), 1.82 eV for the Al vacancy (3−), 3.02 eV for the P vacancy (3−), 2.37 eV for the Ga vacancy (2−, spin 1/2), 2.40 eV for the Al vacancy (2−, spin 1/2), 2.48 eV for Al on P (2−), 2.74 eV for the P vacancy (2−, spin 1/2), 1.62 eV for Ga on P (−, spin 1/2), 2.72 eV for the P vacancy (−), 2.78 eV for Al on P (−, spin 1/2) and 3.48 eV for interstitial P (−). Where a defect costs more at a greater charge, by these energies it never takes that charge with the Fermi level in the gap. Around the Ga vacancy (3−), its 4 nearest P (at first 2.37 Å away) move about 0.1 Å inwards.", "Interstitial P (3−), interstitial P (2−), Ga on Al (2−) and Ga on Al (−) are left out, since each doesn't hold that charge here, and gives electrons to the conduction band or to distant atoms. Whether a defect holds a charge was tested only in PBEsol or r²SCAN, so a state that is left out might be held with the Fermi level between r²SCAN's band edge and HSE06's. The n-type limit lies beyond r²SCAN's own band edge, so such a state could pin the Fermi level sooner."]}, "run_times": {"this_property": ["Our DFT code, r²SCAN single point (12 atoms, 36 k-points): 8 s on 4 vCPUs (AMD EPYC).", "Our DFT code, HSE06 single point with band energies (12 atoms, 36 k-points, bands at 2 k-points): 63 s on 16 vCPUs (AMD EPYC).", "Our DFT code, r²SCAN single point with band energies (12 atoms, 84 k-points, bands at 4 k-points): 11 s on 4 vCPUs (AMD EPYC).", "Our DFT code, r²SCAN DFPT Γ-point phonons, permittivity and Born charges with their ground state (12 atoms, 4×4×4 k-mesh, 6×6×6 k-mesh for the density and further k-points of its own for the field's response): 83 s on 16 vCPUs (AMD EPYC).", "pydefect, finite-size charge corrections, 93 runs: 1 to 3 s each on 4 vCPUs, summing to 3.1 min.", "Its runs, timed or not, include those on the perfect crystal, and any on an element, but not those behind its hull of competing phases."]}}